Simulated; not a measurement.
{"formula": "ZrRh5As", "space_group": "P4/mmm", "property": "relaxed structure and formation energy", "method": {"name": "r²SCAN", "program": "dft", "known_error": "On alloys and other crystals with few anions or none in our tests, it missed measured formation enthalpies by 0.05 eV per atom and volumes by 1.5% on average. Its competing phases and elements may have used any of our builds. Put on one zero, their energies agreed within 0.13 meV per atom in nine of ten, but about one magnetic run in fifty ended in another state."}, "notes": ["A learned potential took the relaxation's first steps, and DFT finished it. No distortion of lower symmetry was looked for, except any that an order of spins or orbitals brings, so the crystal may be unstable against one.", "The hull is built from a list of measured and predicted phases of these elements, in the same method. Most of those were relaxed by a learned potential and then loosely by DFT, which in a few left the potential's cell as it was.", "In our tests the cohesive energies of 22 transition metals missed by 0.4 eV per atom on average, and a compound carries its elements' errors in proportion.", "The states at the Fermi level are averaged over about 0.1 eV.", "A label such as Rh1 counts that element's sites, in the structure's order.", "The formation energy is relative to ω-Zr (lower in r²SCAN than its usual form), fcc Rh and black As (not its usual form).", "Our list of phases has no other structure of this formula, so none was compared."], "values": {"formation_energy_eV_per_atom": -0.621, "energy_above_hull_meV_per_atom": 26, "cohesive_energy_eV_per_atom": 5.73, "band_gap_eV": 0.0, "states_at_fermi_level_per_eV_per_atom": 0.64, "unenhanced_sommerfeld_coefficient_mJ_per_K2_per_mol_of_atoms": 1.51, "density_g_per_cm3": 10.53, "volume_Å3_per_atom": 15.33, "magnetic_order": "none", "dimensions_of_bonding": 3, "is_polar": false, "nearest_neighbours_Å": {"Rh–As": 2.46, "Rh–Rh": 2.79, "Zr–Rh": 2.79}, "neighbours": {"Zr": "12 Rh (8 at 2.79 and 4 at 2.80 Å) [cuboctahedron]", "Rh1": "8 Rh at 2.79 Å and 4 Zr at 2.80 Å [cuboctahedron]", "Rh2": "2 As at 2.46 Å (107° apart), 2 Zr at 2.79 Å and 7 Rh (2 at 2.79, 4 at 2.80 and 1 at 2.91 Å)", "As": "8 Rh at 2.46 Å [AsRh₈ cube]"}, "shortest_distances_of_other_pairs_Å": {"Zr–Zr": 3.96}, "lowest_mixture_of_other_formulas": [{"formula": "ZrRh3", "space_group": "Pm-3m", "share_of_atoms": 0.571, "formation_energy_eV_per_atom": -0.74, "structure_is_from": "the Materials Project"}, {"formula": "Rh2As", "space_group": "Fm-3m", "share_of_atoms": 0.429, "formation_energy_eV_per_atom": -0.525, "structure_is_from": "the Materials Project"}], "energy_above_that_mixture_meV_per_atom": 26}, "structure": {"cell": {"a": 3.962, "c": 6.838}, "sites": [["Zr", "1a", 0, 0, 0], ["Rh", "1c", 0.5, 0.5, 0], ["Rh", "4i", 0, 0.5, 0.287], ["As", "1d", 0.5, 0.5, 0.5]], "relaxed_in": "r²SCAN", "before_relaxation": {"source": "a calculated one from the Alexandria database", "space_group": "P4/mmm", "cell": {"a": 4.001, "c": 6.894}, "sites": [["Zr", "1a", 0, 0, 0], ["Rh", "1c", 0.5, 0.5, 0], ["Rh", "4i", 0, 0.5, 0.2878], ["As", "1d", 0.5, 0.5, 0.5]]}}, "notes_on_the_results": {"notes": ["No lower state came from starting with parallel or opposed spins."]}, "run_times": {"relaxation_and_ground_state": ["The learned potential PET-MAD, first guess at the structure, which DFT may not use (7 atoms): 13 s on 4 vCPUs (Intel Xeon).", "r²SCAN single point, 12 runs: from 9 s (7 atoms, 384 k-points, light settings) to 41 s (14 atoms, 196 k-points, spin-polarised, light settings) on 4 vCPUs (Intel Xeon), summing to 3.8 min.", "r²SCAN single point (14 atoms, 192 k-points, spin-polarised, light settings): 23 s on 16 vCPUs (Intel Xeon).", "r²SCAN relaxation (7 atoms, 384 k-points, 5 steps): 23 s on 4 vCPUs (Intel Xeon).", "r²SCAN relaxation (7 atoms, 810 k-points, 5 steps): 8 s on 16 vCPUs (Intel Xeon).", "r²SCAN single point with band energies (7 atoms, 392 k-points, bands at 205 k-points): 25 s on 4 vCPUs (Intel Xeon).", "Together these used 28 vCPU-minutes."]}}